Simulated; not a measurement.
{"formula": "HfCuGe", "space_group": "Pnma", "property": "plasma frequency and Fermi velocity", "method": {"name": "r²SCAN", "program": "The DFT code and BoltzTraP2 26.3.1", "known_error": "In our tests on 28 metals, its plasma frequencies missed the measured ones by 13% in the median and were mostly too high, most of all in the magnets Fe and FeSn, at 1.7 and 2.6 times the measured."}, "notes": ["BoltzTraP2 interpolated the bands from 470 irreducible k-points. The sums over the Fermi surface are at 300 K, without spin–orbit coupling. The plasma frequency is Drude's, unscreened. All electrons are taken to have one mean free path λ, which isn't calculated. Correlations that make electrons heavier are left out.", "The remaining notes are on the crystal's structure and ground state.", "A real form can lie above another if it is made at high pressure or temperature. DFT can also misrank two forms, as r²SCAN puts rutile above anatase, and hcp Co above bcc."], "caution": "The crystal's structure or ground state is in some doubt; see the notes after the results.", "values": {"plasma_frequency_eV": 3.27, "rms_fermi_velocity_1e5_m_per_s": 4.02, "resistivity_times_mean_free_path_1e-16_ohm_m2": 19.3, "lowest_plasma_frequency_eV": 2.9, "highest_plasma_frequency_eV": 3.85, "resistivity_times_mean_free_path_along_best_axis_1e-16_ohm_m2": 14.2, "resistivity_times_mean_free_path_along_worst_axis_1e-16_ohm_m2": 25.1}, "structure": {"cell": {"a": 6.477, "b": 3.944, "c": 7.374}, "sites": [["Hf", "4c", 0.0113, 0.25, 0.1928], ["Cu", "4c", 0.1697, 0.25, 0.5776], ["Ge", "4c", 0.2776, 0.25, 0.8977]], "relaxed_in": "r²SCAN", "starting_structure": "a calculated one from the Materials Project"}, "ground_state": {"method": "r²SCAN", "program": "dft", "energy_above_hull_meV_per_atom": 16, "magnetic_order": "none"}, "notes_on_the_results": {"notes": ["The plasma frequency is 3.85 eV along a, 2.97 along b and 2.90 along c, with a root mean square of 3.27. On their own k-mesh, these sums have 0.40 states per eV and atom at the Fermi level.", "The resistivity times λ is 14.2 × 10⁻¹⁶ Ω m² along a, 22.2 along b and 25.1 along c, with a harmonic mean of 19.3.", "The remaining notes are on the crystal's structure and ground state.", "The crystal lies 16 meV per atom above another structure of this formula, one from the Materials Project in space group I4/mmm."]}, "run_times": {"this_property": ["r²SCAN single point with band energies, 5 runs (12 atoms, 240 k-points): from 15 s (bands at 81 k-points) to 33 s (bands at 470 k-points) on 16 vCPUs (AMD EPYC), summing to 2.0 min.", "BoltzTraP2, band interpolation and Boltzmann transport, 3 runs (12 atoms, 4 bands): from 3 s (81 irreducible k-points) to 4 s (470 irreducible k-points) on 4 vCPUs (Intel Xeon), summing to 10 s.", "Together these used 33 vCPU-minutes."]}}